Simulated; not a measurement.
{"formula": "Ni6MnO8", "space_group": "Fm-3m", "property": "refractive index and optical absorption", "method": {"name": "r²SCAN+U by independent particles, moved to HSE06's gap, without excitons, local fields, phonons or spin–orbit coupling", "program": "dft", "known_error": "We have no test on magnets, and in our tests on 54 other crystals with direct gaps over 1.2 eV, it missed the refractive index measured below the gap by 3% on average."}, "notes": ["In a magnet one shift for all transitions is crude, and those within an ion's own shell, which colour many such crystals, are missing. Its magnetic order, with its orbitals, has less symmetry than the given structure, and so adds to any difference between polarisations. Domains, or warmth, would average that part out.", "The onsets share the error of HSE06's gap. In our tests on 44 magnetic insulators of 3d metals, HSE06 missed the measured gap, mostly an edge of absorption, by 0.7 eV on average, and was usually too wide.", "The remaining notes are on the crystal's structure and ground state.", "In our tests on oxides, the gap in r²SCAN with a U missed measured ones by 0.5 eV on average, and was about as often too wide as too narrow.", "r²SCAN+U can choose the wrong magnetic order, or give one to a crystal that really has none."], "caution": "Some of these results are doubtful; see the notes after them.", "values": {"refractive_index_at_long_wavelengths": 2.23, "electronic_permittivity": 4.97, "refractive_index_at_589_nm": 2.32, "abbe_number": 19, "onset_of_direct_absorption_at_1_per_μm_eV": 3.7, "onset_above_band_gap_eV": 0.29, "onset_of_direct_absorption_at_10_per_μm_eV": 4.03, "direct_absorption_at_589_nm_per_μm": 0, "efficiency_of_an_ideal_solar_cell_0.5_μm_thick_by_direct_absorption_percent": 0.5}, "structure": {"cell": {"a": 8.333}, "sites": [["Ni", "24d", 0, 0.25, 0.25], ["Mn", "4a", 0, 0, 0], ["O", "8c", 0.25, 0.25, 0.25], ["O", "24e", 0.2287, 0, 0]], "relaxed_in": "r²SCAN+U (U = 2.4 eV on Ni and 1.7 eV on Mn)", "starting_structure": "a measured one from the Crystallography Open Database"}, "ground_state": {"method": "r²SCAN+U", "program": "dft", "energy_above_hull_meV_per_atom": 1, "magnetic_order": "ferrimagnetic"}, "notes_on_the_results": {"notes": ["Every transition is moved up by 0.97 eV, which makes the least direct gap 3.69 eV, as in HSE06. The band gap in HSE06 is 3.41 eV, and without phonons nothing is absorbed between the two.", "The transition across r²SCAN+U's least direct gap, at X, is weak: its Kane energy 2|p|²/m is 0.56 eV, as a mean over polarisations. The first transition at that point whose mean Kane energy is 1 eV or more lies 1.69 eV higher.", "The polarisations' onsets lie close together: their spread, from where one reaches 1 per μm to where all do, is 0.03 eV.", "Up to 11 eV, the mean ε₂, smoothed, has a peak of 9.7 at 5.7 eV.", "The order of its spins splits polarisations that the given structure makes alike, so the spread of the onsets is unsure, and the birefringence may owe something to that order.", "The remaining notes are on the crystal's structure and ground state.", "In its magnetic order, a distortion strains the crystal by up to 0.3%, which is averaged out in the structure that is given."]}, "run_times": {"this_property": ["HSE06 single point with band energies (15 atoms, 4×4×4 k-mesh, bands at 1 k-point, spin-polarised): 2.1 min on 16 vCPUs (AMD EPYC).", "r²SCAN+U single point with independent-particle optics, 2 runs (15 atoms, 7×7×7 k-mesh, spin-polarised): 18 s (1 k-point for the optics, 57 empty bands) and 3.1 min (72 empty bands) on 16 vCPUs (AMD EPYC).", "Together these used 89 vCPU-minutes."]}}